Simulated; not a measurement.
{"formula": "Cs2HgGaI3", "space_group": "Immm", "property": "relaxed structure and formation energy", "method": {"name": "r²SCAN+rVV10", "program": "dft"}, "notes": ["A learned potential took the relaxation's first steps, and DFT finished it. No distortion of lower symmetry was looked for, except any that an order of spins or orbitals brings, so the crystal may be unstable against one.", "The values with spin–orbit coupling rest on a further run, with no atom moved. All the others leave it out.", "The hull is built from a list of measured and predicted phases of these elements, in the same method. Most of those were relaxed by a learned potential and then loosely by DFT, which in a few left the potential's cell as it was.", "A label such as I1 counts that element's sites, in the structure's order.", "Our list of phases has no other structure of this formula, so none was compared."], "caution": "Some of these results are doubtful; see the notes after them.", "structure": {"cell": {"a": 5.099, "b": 6.079, "c": 19.787}, "sites": [["Cs", "4i", 0, 0, 0.3522], ["Hg", "2b", 0, 0.5, 0.5], ["Ga", "2a", 0, 0, 0], ["I", "2d", 0.5, 0, 0.5], ["I", "4i", 0, 0, 0.1606]], "relaxed_in": "r²SCAN+rVV10", "before_relaxation": {"source": "a calculated one from the Alexandria database", "space_group": "Immm", "cell": {"a": 5.402, "b": 6.178, "c": 20.271}, "sites": [["Cs", "4i", 0, 0, 0.3507], ["Hg", "2b", 0, 0.5, 0.5], ["Ga", "2a", 0, 0, 0], ["I", "2d", 0.5, 0, 0.5], ["I", "4i", 0, 0, 0.1598]]}}, "values": {"formation_energy_eV_per_atom": -1.094, "energy_above_hull_meV_per_atom": 73, "cohesive_energy_eV_per_atom": 2.48, "band_gap_eV": 0.0, "states_at_fermi_level_per_eV_per_atom": 0.016, "unenhanced_sommerfeld_coefficient_mJ_per_K2_per_mol_of_atoms": 0.04, "density_g_per_cm3": 4.96, "volume_Å3_per_atom": 43.81, "magnetic_order": "none", "formation_energy_with_spin_orbit_eV_per_atom": -1.087, "band_gap_with_spin_orbit_eV": 0.0, "states_at_fermi_level_with_spin_orbit_per_eV_per_atom": 0.014, "dimensions_of_bonding": 3, "is_polar": false, "nearest_neighbours_Å": {"Hg–Ga": 2.55, "Ga–I": 3.04, "Cs–I": 3.79}, "neighbours": {"Cs": "7 I (1 at 3.79, 2 at 3.88 and 4 at 3.98 Å)", "Hg": "2 Ga at 2.55 Å (180° apart)", "Ga": "2 Hg at 2.55 Å (180° apart) and 4 I (2 at 3.04 and 2 at 3.18 Å)", "I1": "2 Ga at 3.04 Å (180° apart) and 4 Cs at 3.88 Å", "I2": "1 Ga at 3.18 Å and 5 Cs (1 at 3.79 and 4 at 3.98 Å)"}, "lowest_mixture_of_other_formulas": [{"formula": "CsI", "space_group": "Pm-3m", "share_of_atoms": 0.429, "formation_energy_eV_per_atom": -1.802, "structure_is_from": "the Materials Project"}, {"formula": "CsGaI3", "space_group": "P2_1/c", "share_of_atoms": 0.357, "formation_energy_eV_per_atom": -1.104, "structure_is_from": "Alexandria"}, {"formula": "Hg", "share_of_atoms": 0.143}, {"formula": "Ga", "share_of_atoms": 0.071}], "energy_above_that_mixture_meV_per_atom": 73}, "notes_on_the_results": {"notes": ["The states at the Fermi level are averaged over about 0.1 eV. The mesh of k-points doesn't resolve so few, so they and the Sommerfeld coefficient are only rough.", "Through its 4 I, Ga shares corners with 2 Ga (Ga–I–Ga 180°). That count leaves out Cs and Hg.", "The formation energy is relative to bcc Cs, solid Hg, α-Ga and solid I₂.", "No lower state came from starting with parallel spins.", "It has no gap, as the valence and conduction bands overlap, by at least 0.06 eV.", "With spin–orbit coupling any gap is at most 0.04 eV.", "Its bands, in r²SCAN+rVV10, touch or overlap only slightly, and that functional can close a real gap."], "on_the_method": {"known_error": "On compounds with a large volume per atom in our tests, it missed measured formation enthalpies by 0.06 eV per atom and volumes by 1.7% on average. Its competing phases and elements may have used any of our builds. Put on one zero, their energies agreed within 0.13 meV per atom in nine of ten, but about one magnetic run in fifty ended in another state."}}, "run_times": {"relaxation_and_ground_state": ["The learned potential PET-MAD, first guess at the structure, which DFT may not use (7 atoms): 12 s on 4 vCPUs (Intel Xeon).", "r²SCAN+rVV10 single point, 4 runs (7 atoms): from 14 s to 24 s (both of those: 144 k-points, spin-polarised, light settings) on 4 vCPUs (Intel Xeon), summing to 72 s.", "r²SCAN+rVV10 relaxation, 2 runs (7 atoms): 7 s (336 k-points, 4 steps) and 13 s (120 k-points, 6 steps) on 16 vCPUs.", "r²SCAN+rVV10 single point with band energies, 2 runs (7 atoms, 200 k-points): 7 s (bands at 144 k-points) and 24 s (bands at 421 k-points) on 16 vCPUs.", "r²SCAN+rVV10 single point with band energies, 2 runs (7 atoms, 200 k-points): 29 s (bands at 20 k-points) and 32 s (bands at 23 k-points) on 4 vCPUs (Intel Xeon).", "r²SCAN+rVV10 single point with density of states (7 atoms, 64 k-points, 512-point k-mesh for the density of states): 7 s on 16 vCPUs (AMD EPYC).", "r²SCAN+rVV10+SOC single point with density of states (7 atoms, 64 k-points, 512-point k-mesh for the density of states): 48 s on 16 vCPUs (AMD EPYC).", "r²SCAN+rVV10+SOC single point with band energies (7 atoms, 64 k-points, bands at 13 k-points): 17 s on 16 vCPUs (Intel Xeon).", "Together these used 42 vCPU-minutes."]}}